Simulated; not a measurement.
{"material": "amorphous Si₀.₆Mg₀.₄O₁.₆ on 4H-SiC", "family": "amorphous insulators on GaN and silicon carbide", "design": {"channel": "4H-SiC", "host": "Si", "guest": "Mg", "share": 0.4, "nitrogen": 0}, "what": "one cell of amorphous Si₀.₆Mg₀.₄O₁.₆", "formula": "Mg18O72Si27", "method": "Quenched from the melt with the learned potential PET-MAD, which also gave the vibrations, and relaxed with its cell in r²SCAN (our DFT code). The gap with vibrations is from one snapshot, so its difference from the gap at rest is noisy. A gap is at Γ. It passes over one filled level for every 20 anions, and up to as many empty ones that are spread over fewer than ten atoms. The optical permittivity is from r²SCAN in VASP.", "check_against_measurements": {"summary": "Barriers for holes were compared with 18 photoemission values from three groups, mostly of simple oxides on GaN. A change of insulator within one group's values was 0.63 eV off, against 1.03 eV for predicting no change, but among the metal oxides alone it was hardly better than predicting no change. Barriers for electrons failed the same check (1.6 eV off, no better than no change), and oxynitrides, the interface's own dipole and the other properties are unchecked.", "properties": {"barrier for holes": {"bar": "missed, with an error in a change of 0.63 eV, where 0.5 was allowed and predicting no change gives 1.03", "least_change_taken_as_resolved": "0.65 eV"}}, "failed": {"barrier for electrons": "an error in a change of 1.63 eV, against a bar of 0.50 and 1.60 for predicting no change"}}, "known_limit": "Against 12 measured cases on GaN and SiC, ten of this method's conduction edges were within about 0.8 eV, as often high as low. MgO's was about 3 eV too low, and that of an oxide of Al and Ti 1.5 eV too high. So a change in the barrier for electrons between insulators was no better than predicting none.", "caveats": ["By our own rule, a cell is partly crystallised if its cations' strongest Bragg peak is over half a perfect crystal's. Glassy ones have 0.15 to 0.4 of it, and some lie between.", "The hybrid's gaps of these glasses can miss those of real films by about 2 eV either way. Silica's is 9.9 eV against a measured 8.9 (Afanas'ev and Stesmans, 2000), and MgO's barriers on GaN are 2.3 eV for holes and 0.1 for electrons, against a measured 1.2 and 2.8 (Supardan and colleagues, 2019)."], "quench_ps": 14.4, "partly_crystallised": false, "density_g_cm3": 2.363, "optical_permittivity_zz": 2.249, "gap_ev": {"r2scan": 4.896, "hse06": 5.971, "dielectric_dependent_pbe0": 8.676, "dielectric_dependent_pbe0_with_vibrations": 7.979}, "cations": {"Mg": {"anions_around": 4.444, "median_bond_angstrom": 2.015}, "Si": {"anions_around": 4.037, "median_bond_angstrom": 1.624}}, "largest_force_left_ev_angstrom": 0.013, "structure_from_learned_potential": {"lattice_angstrom": [[11.858, 0.0, 0.0], [0.0, 11.858, 0.0], [0.0, 0.0, 11.858]], "sites_fractional": [["O", 0.1111, 0.5421, 0.8885], ["Mg", 0.4457, 0.4342, 0.05], ["O", 0.6819, 0.7123, 0.1522], ["O", 0.0164, 0.9299, 0.0325], ["Si", 0.9352, 0.9639, 0.1406], ["O", 0.8461, 0.0559, 0.0949], ["Si", 0.0473, 0.3793, 0.6196], ["Si", 0.0491, 0.3523, 0.3514], ["Si", 0.567, 0.2411, 0.0162], ["O", 0.5715, 0.3013, 0.5587], ["O", 0.0879, 0.4406, 0.0828], ["Mg", 0.4578, 0.3705, 0.4586], ["O", 0.1171, 0.8967, 0.6086], ["Si", 0.5974, 0.761, 0.669], ["O", 0.6003, 0.8805, 0.6037], ["O", 0.8057, 0.1992, 0.7572], ["Mg", 0.5913, 0.0188, 0.8095], ["Si", 0.5698, 0.1789, 0.6157], ["O", 0.6955, 0.7614, 0.7663], ["Si", 0.5582, 0.6404, 0.4447], ["O", 0.3142, 0.755, 0.8831], ["O", 0.1679, 0.326, 0.9088], ["O", 0.6043, 0.6531, 0.5854], ["O", 0.8723, 0.851, 0.1896], ["O", 0.425, 0.6751, 0.4345], ["Si", 0.0362, 0.9742, 0.9043], ["O", 0.2923, 0.4176, 0.7671], ["O", 0.11, 0.7056, 0.7241], ["Si", 0.0562, 0.5887, 0.7717], ["O", 0.6099, 0.6791, 0.9492], ["O", 0.625, 0.9111, 0.9388], ["Si", 0.8553, 0.0723, 0.7644], ["O", 0.3155, 0.2045, 0.7829], ["O", 0.9219, 0.8023, 0.6305], ["O", 0.4727, 0.0986, 0.2456], ["O", 0.2478, 0.076, 0.6213], ["O", 0.0611, 0.3824, 0.4846], ["Mg", 0.6278, 0.4676, 0.5981], ["Si", 0.5702, 0.6836, 0.0821], ["O", 0.1911, 0.1261, 0.3468], ["O", 0.3027, 0.2216, 0.1755], ["Si", 0.3556, 0.7383, 0.7554], ["Si", 0.0512, 0.0989, 0.3422], ["Si", 0.223, 0.3027, 0.7857], ["O", 0.2931, 0.4929, 0.0105], ["Mg", 0.8865, 0.5122, 0.9294], ["Mg", 0.692, 0.0084, 0.0626], ["Si", 0.1686, 0.4489, 0.9745], ["O", 0.0813, 0.5009, 0.6698], ["O", 0.6595, 0.0895, 0.5632], ["O", 0.1793, 0.3486, 0.306], ["O", 0.1603, 0.0059, 0.8688], ["Mg", 0.8589, 0.7666, 0.7863], ["O", 0.5663, 0.5022, 0.4448], ["O", 0.5445, 0.351, 0.9416], ["Si", 0.6468, 0.9652, 0.5051], ["Mg", 0.3371, 0.656, 0.0361], ["O", 0.7538, 0.9871, 0.7763], ["O", 0.6836, 0.1763, 0.008], ["O", 0.577, 0.1817, 0.752], ["O", 0.5104, 0.293, 0.1397], ["Mg", 0.5822, 0.3433, 0.7865], ["Mg", 0.0885, 0.0716, 0.6112], ["O", 0.0004, 0.8681, 0.8165], ["Mg", 0.8552, 0.2086, 0.0103], ["Si", 0.2347, 0.8471, 0.5483], ["O", 0.8789, 0.3622, 0.8751], ["O", 0.3083, 0.8257, 0.6619], ["O", 0.3624, 0.2458, 0.395], ["O", 0.9365, 0.0465, 0.6587], ["Si", 0.5272, 0.9789, 0.2815], ["O", 0.29, 0.7491, 0.1773], ["Si", 0.3727, 0.8513, 0.1386], ["O", 0.5427, 0.9832, 0.4163], ["Si", 0.2604, 0.2401, 0.306], ["Mg", 0.8391, 0.7144, 0.0972], ["O", 0.9017, 0.5577, 0.0878], ["O", 0.9191, 0.35, 0.6462], ["O", 0.9253, 0.6102, 0.8027], ["O", 0.4902, 0.7562, 0.7508], ["O", 0.3295, 0.9532, 0.0666], ["Si", 0.8323, 0.3323, 0.7517], ["O", 0.4666, 0.1411, 0.0191], ["Mg", 0.3243, 0.7822, 0.3511], ["Mg", 0.3309, 0.0836, 0.4708], ["O", 0.4107, 0.006, 0.7894], ["Mg", 0.3049, 0.9397, 0.9074], ["O", 0.1286, 0.2844, 0.6833], ["Mg", 0.7246, 0.8228, 0.2848], ["O", 0.7606, 0.9251, 0.445], ["O", 0.6374, 0.7216, 0.3768], ["O", 0.0214, 0.0386, 0.4582], ["O", 0.4877, 0.5777, 0.1013], ["Si", 0.6781, 0.7898, 0.9062], ["O", 0.9974, 0.2263, 0.3364], ["O", 0.9407, 0.0755, 0.8789], ["Si", 0.9603, 0.4415, 0.1397], ["O", 0.4419, 0.1238, 0.5984], ["O", 0.3462, 0.4546, 0.5521], ["O", 0.4756, 0.7854, 0.0752], ["O", 0.6378, 0.9521, 0.2113], ["Si", 0.0408, 0.8196, 0.692], ["O", 0.8926, 0.3325, 0.1054], ["O", 0.8083, 0.7748, 0.9453], ["Mg", 0.9006, 0.9423, 0.5304], ["O", 0.0173, 0.0238, 0.2351], ["O", 0.3333, 0.6154, 0.6917], ["Mg", 0.3008, 0.609, 0.5187], ["O", 0.982, 0.4454, 0.2782], ["O", 0.2084, 0.7328, 0.4781], ["O", 0.7209, 0.4037, 0.7205], ["Si", 0.3753, 0.4823, 0.6831], ["O", 0.4258, 0.888, 0.263], ["Si", 0.3523, 0.0959, 0.7061], ["Si", 0.4273, 0.1774, 0.1467], ["O", 0.2945, 0.9233, 0.4544], ["O", 0.5037, 0.4657, 0.7143]]}, "structure_after_r2scan": {"lattice_angstrom": [[12.099, 0.156, -0.344], [0.156, 11.544, -0.205], [-0.344, -0.205, 11.826]], "sites_fractional": [["O", 0.111, 0.5625, 0.8827], ["Mg", 0.4298, 0.4298, 0.0576], ["O", 0.673, 0.7101, 0.1525], ["O", 0.014, 0.9097, 0.0384], ["Si", 0.934, 0.9486, 0.1431], ["O", 0.8449, 0.0453, 0.0945], ["Si", 0.03, 0.3713, 0.612], ["Si", 0.0412, 0.3517, 0.3404], ["Si", 0.5231, 0.2218, 0.0123], ["O", 0.5749, 0.2917, 0.5553], ["O", 0.0829, 0.4415, 0.0683], ["Mg", 0.4598, 0.3562, 0.4501], ["O", 0.1178, 0.9022, 0.6021], ["Si", 0.5956, 0.7564, 0.668], ["O", 0.6026, 0.8717, 0.5979], ["O", 0.8323, 0.2165, 0.816], ["Mg", 0.631, 0.042, 0.8428], ["Si", 0.5754, 0.1767, 0.6258], ["O", 0.6986, 0.7576, 0.7649], ["Si", 0.5565, 0.6287, 0.4412], ["O", 0.3251, 0.7549, 0.8786], ["O", 0.1613, 0.3343, 0.888], ["O", 0.5981, 0.6414, 0.5859], ["O", 0.8675, 0.8431, 0.1936], ["O", 0.4254, 0.6677, 0.425], ["Si", 0.0573, 0.9654, 0.9239], ["O", 0.2851, 0.4225, 0.7488], ["O", 0.1149, 0.7056, 0.7041], ["Si", 0.0522, 0.5995, 0.7608], ["O", 0.6033, 0.6737, 0.9438], ["O", 0.6465, 0.9036, 0.9423], ["Si", 0.8831, 0.0854, 0.7852], ["O", 0.3152, 0.2071, 0.7825], ["O", 0.9226, 0.8282, 0.6272], ["O", 0.4743, 0.0938, 0.2369], ["O", 0.2556, 0.0726, 0.6198], ["O", 0.0343, 0.3767, 0.4764], ["Mg", 0.6226, 0.4558, 0.6012], ["Si", 0.5622, 0.688, 0.0744], ["O", 0.1816, 0.121, 0.3575], ["O", 0.2753, 0.1938, 0.1776], ["Si", 0.3622, 0.7427, 0.7516], ["Si", 0.046, 0.0974, 0.3431], ["Si", 0.221, 0.3069, 0.7715], ["O", 0.2819, 0.4941, 0.0094], ["Mg", 0.8825, 0.577, 0.9137], ["Mg", 0.6902, 0.9988, 0.0829], ["Si", 0.1587, 0.4565, 0.9636], ["O", 0.0629, 0.4947, 0.6672], ["O", 0.6697, 0.0823, 0.5857], ["O", 0.1732, 0.3454, 0.3147], ["O", 0.1805, 0.9979, 0.9147], ["Mg", 0.857, 0.8118, 0.7802], ["O", 0.5646, 0.4874, 0.4381], ["O", 0.522, 0.3414, 0.947], ["Si", 0.6496, 0.9624, 0.5124], ["Mg", 0.3251, 0.6601, 0.019], ["O", 0.79, 0.9901, 0.7957], ["O", 0.6329, 0.1404, 0.001], ["O", 0.5937, 0.1886, 0.7615], ["O", 0.4675, 0.2709, 0.1308], ["Mg", 0.5933, 0.3528, 0.8094], ["Mg", 0.0956, 0.0893, 0.6114], ["O", 0.0204, 0.8765, 0.815], ["Mg", 0.8775, 0.1837, 0.0089], ["Si", 0.233, 0.8491, 0.5437], ["O", 0.9096, 0.4247, 0.8566], ["O", 0.3097, 0.8305, 0.6585], ["O", 0.3581, 0.2324, 0.3929], ["O", 0.9486, 0.0726, 0.6721], ["Si", 0.532, 0.9806, 0.2896], ["O", 0.2926, 0.7616, 0.163], ["Si", 0.3816, 0.8584, 0.1466], ["O", 0.5458, 0.9978, 0.4247], ["Si", 0.2499, 0.229, 0.3078], ["Mg", 0.8265, 0.7035, 0.1092], ["O", 0.8968, 0.5578, 0.0788], ["O", 0.9105, 0.3311, 0.6457], ["O", 0.9308, 0.6502, 0.7812], ["O", 0.4943, 0.7607, 0.7482], ["O", 0.3415, 0.9841, 0.1013], ["Si", 0.8442, 0.3493, 0.7637], ["O", 0.4182, 0.1284, 0.9958], ["Mg", 0.3234, 0.7818, 0.3483], ["Mg", 0.3348, 0.0816, 0.4748], ["O", 0.4218, 0.0075, 0.7925], ["Mg", 0.3366, 0.9785, 0.9241], ["O", 0.1252, 0.2758, 0.6661], ["Mg", 0.7224, 0.813, 0.2993], ["O", 0.7588, 0.9225, 0.4503], ["O", 0.6365, 0.7088, 0.381], ["O", 0.0104, 0.0572, 0.4628], ["O", 0.4764, 0.5866, 0.0889], ["Si", 0.6825, 0.7736, 0.9048], ["O", 0.9923, 0.2237, 0.3115], ["O", 0.9713, 0.0795, 0.9005], ["Si", 0.9593, 0.4385, 0.1197], ["O", 0.4484, 0.1243, 0.6071], ["O", 0.3533, 0.4474, 0.5424], ["O", 0.4782, 0.8056, 0.0689], ["O", 0.642, 0.9479, 0.2279], ["Si", 0.0456, 0.826, 0.6847], ["O", 0.8967, 0.3235, 0.0857], ["O", 0.8099, 0.7415, 0.9461], ["Mg", 0.8972, 0.968, 0.5351], ["O", 0.0181, 0.0052, 0.2416], ["O", 0.342, 0.6168, 0.682], ["Mg", 0.3072, 0.6053, 0.5083], ["O", 0.9817, 0.4471, 0.2608], ["O", 0.2102, 0.7305, 0.4687], ["O", 0.7219, 0.4014, 0.7306], ["Si", 0.3774, 0.4777, 0.6764], ["O", 0.4389, 0.8788, 0.2746], ["Si", 0.3609, 0.0952, 0.7074], ["Si", 0.3879, 0.1321, 0.1331], ["O", 0.2921, 0.9215, 0.4507], ["O", 0.5026, 0.4559, 0.7176]]}, "run_times": ["r²SCAN and HSE06 on the channel's crystal in our DFT code (8 atoms): 8 s on 16 vCPUs (Intel Xeon).", "melt, quench and vibrations of the glass with PET-MAD, 6 runs (117 atoms): 1,470 to 2,475 s each on 4 vCPUs (AMD EPYC, Intel Xeon).", "r²SCAN relaxation of the glass in our DFT code, 6 runs (117 atoms): 83 to 596 s each on 16 vCPUs (AMD EPYC, Intel Xeon).", "levels of the glass in our DFT code, once with HSE06 and twice with dielectric-dependent PBE0, 6 runs (117 atoms): 192 to 571 s each on 16 vCPUs (AMD EPYC, Intel Xeon).", "melt and quench of the insulator on the channel with PET-MAD, 10 runs (292 atoms): 843 to 2,127 s each on 16 vCPUs (AMD EPYC, Intel Xeon).", "r²SCAN relaxation of the stack in our DFT code, 10 runs (388 atoms): 171 to 499 s each on 16 vCPUs (Intel Xeon)."]}